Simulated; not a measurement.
{"title": "AsH₂C(CH₃)₃(g) → AsHC(CH₃)₃* + H*, at two bonded surface atoms (bare In and bare P) on InP(111)A-2×2", "sort": "dissociative adsorption", "process": "epitaxy on InP from the vapour, or its doping, pretreatment or contamination", "equation": "AsH₂C(CH₃)₃(g) → AsHC(CH₃)₃* + H*", "surface": "InP(111)A-2×2: one In vacancy in each 2×2 unit. It is clean. The site is two bonded surface atoms (In and P), which are bare. In the equation, * marks a group on the surface.", "molecules": ["tert-butylarsine"], "series": [{"series": "dissociative adsorption, as the face changes (reaction: AsH₂C(CH₃)₃(g) → AsHC(CH₃)₃* + H*; crystal: InP; cover of the other sites: none)", "what_changes": "the face", "here": "(111)A-2×2, at two bonded surface atoms (bare In and bare P)"}, {"series": "dissociative adsorption, as the reaction changes (crystal: InP; face: (111)A-2×2; cover of the other sites: none; at two bonded surface atoms (bare In and bare P))", "what_changes": "the reaction", "here": "AsH₂C(CH₃)₃(g) → AsHC(CH₃)₃* + H*"}, {"series": "dissociative adsorption, as the crystal changes (reaction: AsH₂C(CH₃)₃(g) → AsHC(CH₃)₃* + H*; face: (111)A-2×2; cover of the other sites: none; site: two bonded surface atoms)", "what_changes": "the crystal", "here": "InP, at two bonded surface atoms (bare In and bare P)"}], "method": {"slab": "The slab has 8 atomic layers, and was built at the bulk's r²SCAN+rVV10 lattice constants. Its lowest two layers are held, as is the underside's ending of H on three dangling bonds in four. The top's reconstruction and cover were chosen, and weren't tested against others. For this record DFT relaxed all but the 33 held atoms of the slab's 102 (In₄₅P₄₈H₉), in a periodic cell of 14.42 by 14.42 Å at 60° (1.80 nm²) that is 30 Å high.", "dft": "Plane-wave PAW DFT in our DFT code, with a cutoff of 510 eV (around which the plane waves fade out), a 2×2 mesh of k-points shifted from Γ by 0.5 and 0.5 of a step, Gaussian smearing of 0.02 eV and a dipole correction. Each gas is one molecule in a box, at the same cutoff. Structures were converged on r²SCAN+rVV10's own forces, to 0.03 eV/Å unless a doubt says otherwise, by our optimiser, in which a learned potential only chooses the next point. Each energy is then a single point with a search for lower electronic states, magnetic ones included. The values in HSE06-D3(BJ), rev-vdW-DF2, RPBE and ωB97M-V are such single points on r²SCAN+rVV10's structures, and not those methods' own minima or saddles. RPBE has no dispersion term, so can put a state that dispersion binds, as it does a large adsorbed molecule, far too high.", "search": "Paths were searched with the potential PET-MAD (PET-MAD-S 1.6, learned from r²SCAN without spin), with D3(BJ) added. From 2 choices of reacting atoms it relaxed 112 poses with the bonds half made, tried to climb from 16 of them to saddles, and drove the bonds from 10 other starts, and found 25 paths, repeats included. The choices were of these sorts: AsHC(CH₃)₃ goes to the In atom and H to the P atom; AsHC(CH₃)₃ goes to the P atom and H to the In atom. 5 of the lowest paths were then tried in DFT. The record gives one that runs downhill from the gas if there is one, and otherwise the lowest, preferring those without side reactions. Each saddle has a negative curvature in DFT, and was followed down on both sides. A lower path, or another reaction altogether, may exist. Any barrier between the gas and the path's start wasn't searched for in DFT.", "zero_point_terms": "They are harmonic, from the vibrations of 10 atoms at and around the reacting bonds, with all the others held. Each is for r²SCAN+rVV10's own states, and needn't suit a method whose value is between others. None is given for a value whose free molecule isn't wholly among those atoms.", "warnings": "The optimiser's points go through the program's interface for dynamics, which can warn of a trajectory's energy whenever the search jumps to an unrelated structure. A real change of electronic state at a given structure shows against its single point, and is then listed as a doubt."}, "known_errors": ["This sort of step missed our check against measurements. Against 3 measured activation energies of hydrides' and HCl's sticking on Si(001) and Ge(001), with zero-point terms added and the lowest of our mechanisms for each, r²SCAN+rVV10 was off by 0.33 eV on average (98% of their mean size), and too low in each. On the same structures the error was 0.26 eV (77%) in HSE06-D3(BJ), 0.21 eV (62%) in rev-vdW-DF2, 0.19 eV (57%) in RPBE. An apparent activation energy of sticking is only a rough measure of the saddle's energy from the gas.", "In 94 random steps of this kind, a second search with two to four times the tries found a path more than 0.1 eV lower, or one with no barrier, in 6, where barriers averaged 1.0 eV. Six slower ones hadn't ended, and neither search can find a mechanism that wasn't among its routes.", "On our structures, mostly of non-metals, VASP's single points repeated 133 of r²SCAN+rVV10's barriers to 0.008 eV on average (1% of their mean size), and 159 reaction energies to 0.012 eV (1%). A finer k-mesh moved such values by under 0.01 eV on average (under 1%), and by 0.17 eV at most.", "Energies are electronic ones, extrapolated to no smearing, with no zero-point, thermal or entropy terms and no spin–orbit coupling. They hold for this slab and coverage, and the slab's size wasn't varied for this case."], "reacting_bonds": {"site_and_mechanism": "AsHC(CH₃)₃ goes to the In atom and H to the P atom", "bonds_to_form": ["As103–In4", "H117–P13"], "bonds_to_break": ["As103–H117"]}, "outcome": "One saddle was found on the path.", "values": [{"quantity": "barrier", "definition": "The energy of the saddle less that of the path's start.", "eV": {"r²SCAN+rVV10": 0.91, "HSE06-D3(BJ)": 0.97, "rev-vdW-DF2": 0.89, "RPBE": 0.9, "ωB97M-V": 1.27}, "agreement": "The slab's 4 methods with dispersion span 0.38 eV, or 42% of r²SCAN+rVV10's value.", "zero_point_term_to_add_eV": {"r²SCAN+rVV10": -0.1}}, {"quantity": "saddle's energy from the gas", "definition": "The energy of the saddle less that of the reactants apart. It's negative where the saddle lies below the gas's level.", "eV": {"r²SCAN+rVV10": 0.19, "HSE06-D3(BJ)": 0.08, "rev-vdW-DF2": 0.3, "RPBE": 0.91, "ωB97M-V": 0.52}, "agreement": "The slab's 4 methods with dispersion agree on the sign, and span 0.44 eV, or 232% of r²SCAN+rVV10's value. RPBE, without dispersion, has the same sign as r²SCAN+rVV10."}, {"quantity": "reverse barrier", "definition": "The energy of the saddle less that of the path's end.", "eV": {"r²SCAN+rVV10": 1.15, "HSE06-D3(BJ)": 1.21, "rev-vdW-DF2": 1.09, "RPBE": 1.12, "ωB97M-V": 1.51}, "agreement": "The slab's 4 methods with dispersion span 0.42 eV, or 37% of r²SCAN+rVV10's value.", "zero_point_term_to_add_eV": {"r²SCAN+rVV10": -0.09}}, {"quantity": "adsorption energy", "definition": "The energy of the path's start less that of the reactants apart. It's negative where the gas binds, before it reacts. Only places near the reacting sites were searched.", "eV": {"r²SCAN+rVV10": -0.72, "HSE06-D3(BJ)": -0.89, "rev-vdW-DF2": -0.59, "RPBE": 0.01, "ωB97M-V": -0.74}, "agreement": "The slab's 4 methods with dispersion agree on the sign, and span 0.30 eV, or 42% of r²SCAN+rVV10's value."}, {"quantity": "reaction energy", "definition": "The energy of the path's end less that of the reactants apart. It's negative where the step releases energy. The product is the minimum in which this path ends, and may not be the lowest.", "eV": {"r²SCAN+rVV10": -0.95, "HSE06-D3(BJ)": -1.14, "rev-vdW-DF2": -0.79, "RPBE": -0.21, "ωB97M-V": -0.99}, "agreement": "The slab's 4 methods with dispersion agree on the sign, and span 0.35 eV, or 37% of r²SCAN+rVV10's value. RPBE, without dispersion, has the same sign as r²SCAN+rVV10."}], "rate_constants": {"about": "log₁₀ of rates in s⁻¹ over one saddle at one site, by harmonic transition-state theory. Each takes its method's energies, and r²SCAN+rVV10's quantum vibrations of the atoms that the zero-point terms cover, with those under 50 cm⁻¹ raised to that. The spread is that of the methods with dispersion. It isn't the whole error, since tunnelling, other paths, anharmonic motion and the other atoms' entropy are left out. None is given where a barrier is too low for the theory, or from a molecule that the method binds by under 3kT. They haven't been checked against measurements, and aren't rates of growth or etching.", "tables": [{"of": "From the path's start over the saddle. The molecule can desorb instead, so this doesn't rank gases by how readily they react.", "rates": [{"celsius": 400, "log10_per_second": {"r²SCAN+rVV10": 6.5, "HSE06-D3(BJ)": 6.1, "rev-vdW-DF2": 6.6, "RPBE": null, "ωB97M-V": 3.8}, "spread_in_decades": 2.8}, {"celsius": 550, "log10_per_second": {"r²SCAN+rVV10": 7.6, "HSE06-D3(BJ)": 7.3, "rev-vdW-DF2": 7.7, "RPBE": null, "ωB97M-V": 5.4}, "spread_in_decades": 2.3}, {"celsius": 700, "log10_per_second": {"r²SCAN+rVV10": 8.4, "HSE06-D3(BJ)": 8.1, "rev-vdW-DF2": 8.5, "RPBE": null, "ωB97M-V": 6.6}, "spread_in_decades": 1.9}]}, {"of": "Backwards from the path's end over the saddle.", "rates": [{"celsius": 400, "log10_per_second": {"r²SCAN+rVV10": 4.9, "HSE06-D3(BJ)": 4.4, "rev-vdW-DF2": 5.3, "RPBE": 5.1, "ωB97M-V": 2.1}, "spread_in_decades": 3.2}, {"celsius": 550, "log10_per_second": {"r²SCAN+rVV10": 6.4, "HSE06-D3(BJ)": 6.0, "rev-vdW-DF2": 6.7, "RPBE": 6.6, "ωB97M-V": 4.1}, "spread_in_decades": 2.6}, {"celsius": 700, "log10_per_second": {"r²SCAN+rVV10": 7.4, "HSE06-D3(BJ)": 7.1, "rev-vdW-DF2": 7.7, "RPBE": 7.6, "ωB97M-V": 5.5}, "spread_in_decades": 2.2}]}]}, "states": {"about": "All of these are r²SCAN+rVV10's, unless a key names another method. An atom's number is its place in the cell, and a bonded neighbour is any atom within about 1.3 times the sum of the covalent radii, which at a saddle can be a mere contact. Energies count from the surface before the step, with any arriving gas far away. An imaginary wavenumber is from DFT's curvature along a direction that the optimiser's model gave, so its size is a lower limit. Stiff vibrations are the harmonic ones above 1300 cm⁻¹, of the atoms around the reacting bonds alone. A slab's gap and edges are those of the whole thin slab at its k-points, surface states and underside included, so they aren't the material's own. Those points omit Γ, so they can overstate even the slab's gap, and serve only to compare states. Where a molecule has no bound empty level, its LUMO is a state of its box. The dipole is the whole cell's, and is positive where its positive end is on top.", "in_order": [{"state": "the surface before the step", "is": "a minimum", "bonded_neighbours_Å": {"In4": "P13 2.50, P17 2.50, P14 2.59", "P13": "In3 2.50, In4 2.50, In25 2.60"}, "bader_charges_e": {"In4": 0.82, "P13": -0.75}, "gap_eV": {"r²SCAN+rVV10": 1.49, "HSE06-D3(BJ)": 1.88}, "band_edges_from_the_vacuum_eV": {"r²SCAN+rVV10": {"highest_filled": -4.51, "lowest_empty": -3.02}, "HSE06-D3(BJ)": {"highest_filled": -4.69, "lowest_empty": -2.81}}, "dipole_e_Å": 0.15}, {"state": "the arriving gas", "is": "a molecule of AsC₄H₁₁", "lengths_Å": {"As103–H117": 1.52}, "stiff_vibrations_per_cm": [2159, 2173], "bonded_neighbours_Å": {"As103": "H118 1.52, H117 1.52, C104 2.01", "H117": "As103 1.52"}, "bader_charges_e": {"As103": 0.73, "H117": -0.27}, "homo_lumo_gap_eV": {"r²SCAN+rVV10": 5.76, "HSE06-D3(BJ)": 5.99}}, {"state": "the path's start", "is": "a minimum", "energy_eV": -0.72, "lengths_Å": {"As103–In4": 2.88, "H117–P13": 4.21, "As103–H117": 1.51}, "stiff_vibrations_per_cm": [2189, 2210], "bonded_neighbours_Å": {"In4": "P13 2.52, P17 2.52, P14 2.61, As103 2.88", "P13": "In3 2.49, In4 2.52, In25 2.58", "As103": "H117 1.51, H118 1.51, C104 1.99, In4 2.88", "H117": "As103 1.51"}, "bader_charges_e": {"In4": 0.86, "P13": -0.77, "As103": 0.71, "H117": -0.23, "sum over the atoms from the gas": 0.11}, "gap_eV": {"r²SCAN+rVV10": 1.5, "HSE06-D3(BJ)": 1.88}, "dipole_e_Å": 0.74}, {"state": "the saddle", "is": "a saddle", "energy_eV": 0.19, "lengths_Å": {"As103–In4": 2.72, "H117–P13": 1.7, "As103–H117": 1.83}, "angles_deg": {"H117–As103–In4": 75, "As103–H117–P13": 128}, "imaginary_wavenumber_per_cm": 659, "stiff_vibrations_per_cm": [2164], "bonded_neighbours_Å": {"In4": "P17 2.52, P13 2.58, P14 2.61, As103 2.72", "P13": "H117 1.70, In3 2.49, In25 2.57, In4 2.58", "As103": "H118 1.52, H117 1.83, C104 2.02, In4 2.72", "H117": "P13 1.70, As103 1.83"}, "bader_charges_e": {"In4": 0.86, "P13": -0.73, "As103": 0.3, "H117": 0.01, "sum over the atoms from the gas": -0.1}, "gap_eV": {"r²SCAN+rVV10": 1.51, "HSE06-D3(BJ)": 1.9}, "dipole_e_Å": 0.42}, {"state": "the path's end", "is": "a minimum", "energy_eV": -0.95, "lengths_Å": {"As103–In4": 2.63, "H117–P13": 1.42, "As103–H117": 4.2}, "stiff_vibrations_per_cm": [2124, 2366], "bonded_neighbours_Å": {"In4": "P17 2.55, P14 2.61, P13 2.62, As103 2.63", "P13": "H117 1.42, In3 2.51, In25 2.57, In4 2.62", "As103": "H118 1.53, C104 2.03, In4 2.63", "H117": "P13 1.42"}, "bader_charges_e": {"In4": 0.87, "P13": -0.17, "As103": 0.23, "H117": -0.45, "sum over the atoms from the gas": -0.72}, "gap_eV": {"r²SCAN+rVV10": 1.5, "HSE06-D3(BJ)": 1.9}, "dipole_e_Å": 0.02}]}, "structures": {"about": "Positions in Å of the reacting groups and the atoms that hold them, with the vacuum along +z. The slab is periodic in its plane, so two bonded atoms may be printed a cell apart. The minima and saddles are r²SCAN+rVV10's.", "the path's start": "In3 13.12 2.24 17.78; In4 9.77 4.15 17.96; P13 10.67 1.81 17.71; P14 7.19 4.17 17.59; P17 10.66 6.50 17.72; In25 10.80 2.05 15.15; As103 9.58 4.12 20.83; C104 8.43 5.38 21.86; C105 8.74 5.30 23.35; H106 8.10 6.00 23.89; H107 8.56 4.30 23.74; H108 9.78 5.57 23.56; C109 8.72 6.78 21.31; H110 8.09 7.51 21.83; H111 9.77 7.07 21.47; H112 8.51 6.86 20.24; C113 6.98 4.99 21.58; H114 6.31 5.70 22.08; H115 6.75 4.99 20.52; H116 6.75 3.99 21.97; H117 9.24 2.82 21.54; H118 10.89 4.34 21.54", "the saddle": "In3 13.21 2.23 17.79; In4 9.73 4.24 18.17; P13 10.75 1.94 17.59; P14 7.20 4.18 17.57; P17 10.67 6.54 17.78; In25 10.78 2.04 15.02; As103 9.53 2.70 20.40; C104 8.25 2.72 21.96; C105 8.58 1.56 22.88; H106 7.87 1.54 23.72; H107 8.50 0.60 22.36; H108 9.58 1.65 23.29; C109 8.38 4.06 22.68; H110 7.68 4.10 23.52; H111 9.39 4.19 23.09; H112 8.17 4.90 22.02; C113 6.85 2.57 21.37; H114 6.10 2.57 22.18; H115 6.61 3.39 20.69; H116 6.75 1.62 20.83; H117 10.05 1.55 19.09; H118 10.84 2.82 21.16", "the path's end": "In3 13.34 2.20 17.82; In4 9.61 4.32 18.55; P13 10.84 2.22 17.55; P14 7.18 4.17 17.60; P17 10.66 6.51 17.75; In25 10.79 2.07 14.99; As103 9.59 3.73 21.11; C104 8.29 5.10 21.83; C105 8.56 5.21 23.33; H106 7.84 5.89 23.79; H107 8.48 4.24 23.83; H108 9.56 5.60 23.53; C109 8.43 6.47 21.18; H110 7.72 7.17 21.63; H111 9.44 6.87 21.29; H112 8.21 6.43 20.11; C113 6.89 4.54 21.60; H114 6.14 5.21 22.03; H115 6.67 4.43 20.53; H116 6.76 3.56 22.07; H117 10.39 0.97 18.05; H118 10.83 4.60 21.33"}, "run_times": ["relaxations with the learned potential PET-MAD and D3(BJ) (102 atoms): 43 s on 8 vCPUs (AMD EPYC).", "search for the step's paths with the learned potential PET-MAD and D3(BJ) (118 atoms): 1,501 s on 16 vCPUs (AMD EPYC).", "r²SCAN+rVV10 relaxation in our DFT code, with the learned potential PET-MAD choosing the steps, 4 runs (102 to 118 atoms): 49 to 481 s each on 16 vCPUs (AMD EPYC, Intel Xeon).", "r²SCAN+rVV10 single point in our DFT code, with a search for lower electronic states, 7 runs (102 to 118 atoms): 159 to 372 s each on 16 vCPUs (AMD EPYC, AMD EPYC 9755, Intel Xeon).", "r²SCAN+rVV10 relaxation of a molecule in our DFT code, with the learned potential PET-MAD choosing the steps (16 atoms): 36 s on 8 vCPUs (AMD EPYC).", "r²SCAN+rVV10 single point of a molecule in our DFT code, with a search for lower electronic states (16 atoms): 24 s on 8 vCPUs (AMD EPYC).", "r²SCAN+rVV10 search for saddles and their ends in our DFT code, with the learned potential PET-MAD choosing the steps (118 atoms): 5,277 s on 16 vCPUs (Intel Xeon).", "rev-vdW-DF2 single point of a molecule in our DFT code, with a search for lower electronic states (16 atoms): 18 s on 8 vCPUs (AMD EPYC).", "RPBE single point of a molecule in our DFT code, with a search for lower electronic states (16 atoms): 15 s on 8 vCPUs (AMD EPYC).", "HSE06-D3(BJ) single point of a molecule in our DFT code, with a search for lower electronic states (16 atoms): 27 s on 8 vCPUs (AMD EPYC).", "ωB97M-V single point of a molecule in our DFT code, with a search for lower electronic states (16 atoms): 60 s on 8 vCPUs (AMD EPYC).", "rev-vdW-DF2 single point in our DFT code, with a search for lower electronic states (102 atoms): 98 s on 16 vCPUs (AMD EPYC).", "RPBE single point in our DFT code, with a search for lower electronic states (102 atoms): 91 s on 16 vCPUs (AMD EPYC).", "HSE06-D3(BJ) single point in our DFT code, with a search for lower electronic states (102 atoms): 28 s on one H200.", "ωB97M-V single point in our DFT code, with a search for lower electronic states (102 atoms): 105 s on one H200.", "rev-vdW-DF2 single points on 3 structures in our DFT code, with a search for lower electronic states (118 atoms): 658 s on 16 vCPUs (Intel Xeon).", "RPBE single points on 3 structures in our DFT code, with a search for lower electronic states (118 atoms): 764 s on 16 vCPUs (Intel Xeon 6975P-C).", "HSE06-D3(BJ) single points on 3 structures in our DFT code, with a search for lower electronic states (118 atoms): 99 s on one H100.", "ωB97M-V single points on 3 structures in our DFT code, with a search for lower electronic states (118 atoms): 367 s on one H100.", "r²SCAN+rVV10 force constants by finite differences in our DFT code, 4 runs (102 to 118 atoms): 668 to 5,219 s each on 16 vCPUs (AMD EPYC, AMD EPYC 9755, Intel Xeon).", "r²SCAN+rVV10 force constants by finite differences in our DFT code (16 atoms): 74 s on 8 vCPUs (AMD EPYC)."]}